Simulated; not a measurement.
{"formula": "K2AgVS4", "space_group": "Fddd", "property": "phonon spectrum", "method": {"name": "harmonic phonons by finite displacements in r²SCAN+rVV10", "program": "Our DFT code for the forces and phonopy 4.13 for the interpolation, with our own scripts for the force constants and sums", "known_error": "In our tests of r²SCAN, 11 of 136 crystals with a measured structure had an imaginary mode, and in 7 crystals whose lowest mode was at 20i to 73i cm⁻¹, VASP's lay within 9 cm⁻¹ of it."}, "notes": ["The force constants are from frozen waves at 5 distinct wavevectors, on a superlattice that is at least 11 Å across.", "The LO–TO splitting is from Born charges and ε∞ found by perturbation theory in our DFT code with r²SCAN.", "The zone's boundary is listed only where a wave doubles the cell.", "The dispersion's lines are in the reciprocal axes of the conventional cell, and run from Γ up to the wave that doubles the primitive cell. A point with * is interpolated, which is least sure for the lowest branches, and can make a real mode imaginary. At ζ = 0 the longitudinal modes have their shift for that direction.", "A negative frequency is an imaginary one.", "Wavevectors q are in the reciprocal axes of the conventional cell. After ≡ comes the shortest equivalent one.", "The remaining notes are on the crystal's structure and ground state.", "r²SCAN+rVV10 puts Cu's and Ag's filled d levels too high, so such a compound's gap is typically 0.6 to 1.1 eV too narrow, and can close."], "caution": "Some of these results are doubtful; see the notes after them.", "values": {"has_imaginary_modes": true, "most_imaginary_frequency_cm-1": -19, "most_imaginary_at": "Γ", "highest_frequency_cm-1": 487, "optical_frequencies_at_gamma_cm-1": [-19, 34, 40, 43, 57, 58, 64, 68, 88, 90, 92, 98, 115, 116, 117, 119, 126, 127, 128, 132, 132, 159, 165, 181, 182, 187, 191, 193, 194, 219, 220, 224, 228, 268, 268, 287, 289, 405, 408, 452, 456, 462, 468, 472, 484], "frequencies_at_zone_boundary_cm-1": {"q = (0, 0, 1)": [19, 19, 30, 30, 36, 36, 39, 39, 67, 67, 74, 74, 86, 86, 108, 108, 114, 114, 120, 120, 131, 131, 146, 146, 162, 162, 182, 182, 190, 190, 193, 193, 220, 220, 226, 226, 268, 268, 288, 288, 406, 406, 453, 453, 468, 468, 484, 484], "q = (1/2, 1/2, 1/2)": [21, 33, 40, 43, 51, 53, 58, 67, 69, 74, 87, 91, 104, 107, 109, 109, 111, 117, 120, 121, 125, 132, 134, 134, 152, 154, 178, 179, 187, 188, 189, 190, 226, 227, 228, 229, 260, 261, 292, 293, 405, 406, 466, 466, 470, 473, 474, 486], "q = (1, 0, 0) ≡ (0, 1, 1)": [29, 29, 44, 44, 49, 49, 52, 52, 65, 65, 81, 81, 99, 99, 100, 100, 114, 114, 119, 119, 134, 134, 135, 135, 161, 161, 175, 175, 189, 189, 190, 190, 219, 219, 226, 226, 270, 270, 291, 291, 405, 405, 460, 460, 467, 467, 481, 481], "q = (0, 1, 0)": [31, 31, 38, 38, 53, 53, 57, 57, 66, 66, 71, 71, 98, 98, 109, 109, 113, 113, 119, 119, 126, 126, 140, 140, 161, 161, 175, 175, 187, 187, 192, 192, 219, 219, 226, 226, 270, 270, 290, 290, 405, 405, 459, 459, 470, 470, 480, 480]}, "dispersion_cm-1": {"(ζ, 0, 0)": {"ζ = 0": [-19, 0, 0, 0, 34, 40, 43, 57, 57, 64, 71, 88, 92, 96, 98, 115, 116, 119, 119, 126, 127, 128, 132, 132, 165, 166, 181, 181, 187, 191, 193, 194, 219, 220, 224, 228, 268, 268, 287, 289, 405, 408, 456, 462, 468, 472, 482, 484], "ζ = 1/2*": [-10, 39, 42, 46, 50, 50, 58, 68, 68, 73, 86, 96, 103, 104, 108, 109, 112, 115, 122, 122, 124, 131, 134, 134, 151, 156, 179, 181, 186, 187, 188, 190, 226, 227, 227, 229, 260, 261, 291, 294, 405, 406, 466, 467, 468, 472, 480, 481], "ζ = 1": [29, 29, 44, 44, 49, 49, 52, 52, 65, 65, 81, 81, 99, 99, 100, 100, 114, 114, 119, 119, 134, 134, 135, 135, 161, 161, 175, 175, 189, 189, 190, 190, 219, 219, 226, 226, 270, 270, 291, 291, 405, 405, 460, 460, 467, 467, 481, 481]}, "(0, ζ, 0)": {"ζ = 0": [-19, 0, 0, 0, 34, 40, 43, 57, 57, 65, 68, 90, 92, 92, 98, 115, 116, 117, 119, 126, 128, 132, 132, 149, 159, 165, 181, 181, 188, 191, 193, 194, 219, 220, 225, 228, 268, 268, 287, 289, 405, 408, 452, 456, 468, 472, 483, 484], "ζ = 1/2*": [18, 22, 25, 39, 41, 44, 47, 58, 64, 66, 66, 82, 93, 94, 103, 112, 114, 116, 123, 123, 124, 127, 137, 147, 159, 164, 179, 179, 187, 189, 192, 194, 219, 220, 225, 227, 269, 269, 289, 290, 405, 406, 455, 461, 464, 475, 479, 483], "ζ = 1": [31, 31, 38, 38, 53, 53, 57, 57, 66, 66, 71, 71, 98, 98, 109, 109, 113, 113, 119, 119, 126, 126, 140, 140, 161, 161, 175, 175, 187, 187, 192, 192, 219, 219, 226, 226, 270, 270, 290, 290, 405, 405, 459, 459, 470, 470, 480, 480]}, "(0, 0, ζ)": {"ζ = 0": [-19, 0, 0, 0, 34, 40, 43, 57, 58, 64, 68, 88, 90, 92, 98, 115, 116, 117, 119, 126, 127, 132, 132, 149, 159, 165, 181, 182, 187, 191, 193, 194, 220, 220, 224, 228, 268, 268, 287, 289, 405, 408, 452, 456, 462, 472, 483, 484], "ζ = 1/2*": [5, 13, 13, 25, 32, 37, 43, 51, 61, 65, 68, 86, 87, 91, 100, 113, 115, 115, 118, 123, 129, 132, 139, 148, 160, 164, 181, 182, 188, 192, 192, 194, 220, 220, 225, 228, 268, 268, 287, 288, 405, 408, 453, 455, 464, 471, 483, 484], "ζ = 1": [19, 19, 30, 30, 36, 36, 39, 39, 67, 67, 74, 74, 86, 86, 108, 108, 114, 114, 120, 120, 131, 131, 146, 146, 162, 162, 182, 182, 190, 190, 193, 193, 220, 220, 226, 226, 268, 268, 288, 288, 406, 406, 453, 453, 468, 468, 484, 484]}}, "density_of_states": {"bin_width_cm-1": 25, "percent_of_modes": [2, 9, 10, 7, 14, 8, 4, 12, 3, 5, 4, 4, 0, 0, 0, 0, 4, 0, 9, 4], "percent_imaginary": 0.1}, "mean_frequency_cm-1": null, "zero_point_energy_meV_per_atom": null, "vibrational_entropy_J_per_K_mol_atoms": null, "isochoric_heat_capacity_J_per_K_mol_atoms": null}, "structure": {"origin_choice": 2, "cell": {"a": 5.765, "b": 12.811, "c": 21.943}, "sites": [["K", "16g", 0.125, 0.125, 0.443], ["Ag", "8a", 0.125, 0.125, 0.125], ["V", "8b", 0.125, 0.125, 0.625], ["S", "32h", 0.0787, 0.2733, 0.9332]], "relaxed_in": "r²SCAN+rVV10", "starting_structure": "a measured one from the Crystallography Open Database"}, "ground_state": {"method": "r²SCAN+rVV10", "program": "our DFT code", "energy_above_hull_meV_per_atom": 0, "magnetic_order": "none"}, "notes_on_the_results": {"notes": ["There are imaginary modes at 1 of the 5 wavevectors that were calculated. The lowest calculated mode is 19i cm⁻¹ at Γ. It has 60% of its kinetic energy on K and 39% on S. K moves furthest. So the crystal would probably distort at 0 K, unless zero-point motion prevents it. Heat can make such a structure stable, which harmonic phonons can't show.", "The optical frequencies at Γ are without the shift of the longitudinal modes, which takes none above the highest.", "The sums over the modes don't count as values, since they need every mode to be real. With every imaginary mode taken as a real one of the same size, the sums over the zone give a mean frequency of 190 cm⁻¹, a zero-point energy of 35.4 meV per atom, and at 298 K an entropy of 35.3 and a heat capacity of 22.7 J/(K·mol of atoms). The lowest gap in the spectrum runs from 166 to 175 cm⁻¹."]}, "run_times": {"this_property": ["Our DFT code, r²SCAN+rVV10 single point, 60 runs: from 13 s (16 atoms, 96 k-points) to 45 s (32 atoms, 48 k-points) on 16 vCPUs (AMD EPYC), summing to 32 min.", "Our DFT code, r²SCAN DFPT permittivity and Born charges with their ground state (16 atoms, 48 k-points, further k-points of its own for the field's response): 17 s on 16 vCPUs (Intel Xeon).", "phonopy, phonon spectrum and thermal properties from given force constants (16 atoms): 6 s on 4 vCPUs (AMD EPYC).", "phonopy, phonon density of states from given force constants (16 atoms): 3 s on 4 vCPUs (AMD EPYC).", "phonopy, phonon dispersion from given force constants (16 atoms): 2 s on 4 vCPUs (AMD EPYC).", "Together these used 8.5 vCPU-hours."]}}